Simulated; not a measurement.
{"formula": "C4H12ORe", "space_group": "C2/c", "property": "Bader charges", "method": {"name": "r²SCAN+rVV10, with Bader's analysis of the density", "program": "our DFT code", "known_error": "In our tests on over 100 crystals, our DFT code's and VASP's mean charges of an element differed by 0.01 e in the median, and by about 0.3 e at most, in perchlorates, where our DFT code's match a calculation with all the electrons."}, "notes": ["A Bader charge is not an oxidation state: in a salt it's usually smaller, and in an alloy it also counts how the atoms share the space.", "Our own script averages the atoms' charges, and gives any maximum of the density on a bond between two like atoms of a non-metal or metalloid to those atoms.", "The values leave out spin–orbit coupling.", "The remaining notes are on the crystal's structure and ground state.", "Without a U, the gap in r²SCAN+rVV10 of a compound with moments on an open d shell can be several times too narrow.", "The magnetic orders were compared without spin–orbit coupling, which is strong on Re, and can change which is lowest.", "r²SCAN+rVV10 can choose the wrong magnetic order, or give one to a crystal that really has none."], "structure": {"cell": {"a": 10.712, "b": 5.43, "c": 10.634, "beta": 90.44}, "sites": [["Re", "4e", 0, 0.1058, 0.25], ["H", "8f", 0.0442, 0.2237, 0.4942], ["H", "8f", 0.1007, 0.4573, 0.3929], ["H", "8f", 0.1387, 0.4555, 0.1462], ["H", "8f", 0.1613, 0.1769, 0.0625], ["H", "8f", 0.188, 0.1825, 0.4127], ["H", "8f", 0.242, 0.2273, 0.2078], ["C", "8f", 0.0937, 0.2583, 0.4065], ["C", "8f", 0.1547, 0.2576, 0.1564], ["O", "4e", 0, 0.7937, 0.25]], "relaxed_in": "r²SCAN+rVV10", "starting_structure": "a measured one from the Crystallography Open Database"}, "values": {"mean_charges_e": {"Re": 1.98, "H": 0.03, "C": -0.37, "O": -0.9}, "mean_basin_volumes_Å3": {"Re": 14.0, "H": 6.3, "C": 11.6, "O": 18.8}}, "ground_state": {"method": "r²SCAN+rVV10", "program": "our DFT code", "energy_above_hull_meV_per_atom": 215, "magnetic_order": "antiferromagnetic"}, "notes_on_the_results": {"notes": ["The remaining notes are on the crystal's structure and ground state.", "Its volume ends 6% smaller than in the measured structure from which it began. The calculation leaves out thermal and zero-point expansion."]}, "run_times": {"this_property": ["Our DFT code, r²SCAN+rVV10 single point with Bader charges (72 atoms, 64 k-points, spin-polarised): 77 s on 16 vCPUs (AMD EPYC)."]}}